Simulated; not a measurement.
{"formula": "Li8TcO6", "space_group": "R-3", "property": "electric field gradients and quadrupole couplings", "method": {"name": "r²SCAN", "program": "dft", "known_error": "In our tests on 74 crystals, none a known magnet or with a U, 83 quadrupole couplings lay typically 10% from the measured ones, but small ones can be far off, and in four salts with nearly degenerate d orbitals Fe's Mössbauer splittings were mostly 1.6 to 3 times too large."}, "notes": ["The gradients are for atoms at rest. Vzz is the tensor's principal value of largest size. A coupling is the size of eQVzz/h, for the isotope's tabulated quadrupole moment Q (Stone, IAEA, INDC(NDS)-0833, 2021). A site's number counts its element's sites in the structure's order.", "The gradients are those of the magnetic state, whose order, uneven filling of the orbitals or slight distortion can give a site a gradient or an asymmetry that the structure's symmetry forbids. Where it makes a site's atoms differ, the largest is given. An NQR line leaves out the hyperfine field of that order, which would split it.", "The remaining notes are on the crystal's structure and ground state.", "r²SCAN can choose the wrong magnetic order, or give one to a crystal that really has none."], "caution": "The crystal's structure or ground state is in some doubt; see the notes after the results.", "structure": {"cell": {"a": 5.38, "c": 15.055}, "sites": [["Li", "6c", 0, 0, 0.3417], ["Li", "18f", 0.0164, 0.3697, 0.881], ["Tc", "3a", 0, 0, 0], ["O", "18f", 0.0105, 0.3143, 0.0799]], "relaxed_in": "r²SCAN", "starting_structure": "a calculated one from the Open Quantum Materials Database"}, "values": {"sites": {"Li1": {"Vzz_1e21_V_per_m2": 0.098, "asymmetry": 0.0, "Vzz_axis": "along c", "isotope": "7Li", "quadrupole_coupling_size_MHz": 0.095, "highest_NQR_line_MHz": 0.048}, "Li2": {"Vzz_1e21_V_per_m2": -0.107, "asymmetry": 0.71, "isotope": "7Li", "quadrupole_coupling_size_MHz": 0.103, "highest_NQR_line_MHz": 0.056}, "Tc": {"Vzz_1e21_V_per_m2": -1.09, "asymmetry": 0.04, "isotope": "99Tc", "quadrupole_coupling_size_MHz": 3.4, "highest_NQR_line_MHz": 0.567}, "O": {"Vzz_1e21_V_per_m2": 4.74, "asymmetry": 0.21, "isotope": "17O", "quadrupole_coupling_size_MHz": 2.93, "highest_NQR_line_MHz": 0.872}}}, "ground_state": {"method": "r²SCAN", "program": "dft", "energy_above_hull_meV_per_atom": 0, "magnetic_order": "antiferromagnetic"}, "notes_on_the_results": {"notes": ["The remaining notes are on the crystal's structure and ground state.", "Without a U, the gap in r²SCAN of a compound with moments on an open d shell can be several times too narrow."]}, "run_times": {"this_property": ["r²SCAN single point with electric field gradients (30 atoms, 200 k-points, spin-polarised): 46 s on 16 vCPUs (Intel Xeon)."]}}